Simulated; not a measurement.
{"formula": "VCrRuSi", "space_group": "F-43m", "property": "optical response and colour of a metal", "method": {"name": "r²SCAN", "program": "dft", "known_error": "In our tests on 21 metals, its reflectance near 633 nm missed the measured one by 4 percentage points in the median, but by 19 to 28 in copper, TiN and AuAl₂, and in an earlier test by 38 in VN."}, "notes": ["The spectrum is that of independent particles, without local fields or spin–orbit coupling. The free electrons' damping isn't calculated, but taken as 0.1 eV. The transitions between bands are smeared by 0.1 eV, and their lifetimes, which would smooth peaks and dips, are left out.", "A reflectance is a flat surface's at normal incidence, and the colour is that of its mirror reflection in daylight. They and ε are means over polarisations. The film is free-standing and has that mean ε, and the sunlight is AM1.5G. The sphere is far smaller than the wavelength, and a value for a range is a mean over photon energy. The dip is the lowest clear local minimum from 390 to 750 nm, and its place is only rough.", "These are the figures of the magnetic order that is given, and can change much with that order. The plasma energy and colour can be far off if the moments are false.", "The lowest plasmon is taken as the first energy at which ε₁ rises through zero with an ε₂ under 2, or under 5 if that zero is sharp. The strongest peak of energy loss can lie far higher. Over 8 eV ε₁ often grazes zero, so the plasmon can be many eV wide, and another zero could have counted. Its energy hasn't been tested against measurement.", "The remaining notes are on the crystal's structure and ground state.", "r²SCAN puts the magnetic metals Cr, Fe and Co too low in energy beside many of their compounds, so one that has been made can seem unstable, most of all where that element is among its competing phases.", "r²SCAN can give a metal moments that are too large, or that the real one lacks, and can choose the wrong order."], "structure": {"cell": {"a": 5.845}, "sites": [["V", "4a", 0, 0, 0], ["Cr", "4c", 0.25, 0.25, 0.25], ["Ru", "4d", 0.75, 0.75, 0.75], ["Si", "4b", 0.5, 0.5, 0.5]], "relaxed_in": "r²SCAN", "starting_structure": "a calculated one from the Open Quantum Materials Database"}, "values": {"unscreened_plasma_energy_of_free_electrons_eV": 3.39, "lowest_plasmon_eV": 20.92, "interband_onset_eV": null, "reflectance_percent": {"450 nm": 60, "550 nm": 58, "633 nm": 51, "650 nm": 51}, "permittivity_at_633_nm": {"ε1": 26, "ε2": 19}, "dip_in_reflectance": {"wavelength_nm": 400, "reflectance_percent": 58}, "interband_ε2": {"0.5 eV": 17, "0.75 eV": 20, "1 eV": 22, "1.25 eV": 17, "1.5 eV": 18, "2 eV": 20, "3 eV": 30, "5 eV": 12}, "colour_CIELAB": {"L*": 80, "a*": -2, "b*": -3, "C*": 4}, "sunlight_absorbed_by_an_opaque_piece_percent": 47, "daylight_through_a_10_nm_film_percent": 12, "absorption_of_a_small_sphere_in_water_um2_per_um3": {"400 to 700 nm": 5.8, "700 to 1350 nm": 3.2}, "mean_interband_ε2_from_800_to_2500_nm": 19}, "ground_state": {"method": "r²SCAN", "program": "dft", "energy_above_hull_meV_per_atom": 34, "magnetic_order": "ferrimagnetic"}, "notes_on_the_results": {"notes": ["The mean ε₁ first rises through zero at 0.52 eV, but with an ε₂ of 26 that is too damped to count as a plasmon. The lowest zero that is sharp, or has little loss, is the plasmon at 20.92 eV.", "Up to 8 eV, the mean ε₂ of the transitions between bands has local peaks of 23 at 0.7 eV and 40 at 2.8 eV. It is already over 1 at 0.3 eV, the lowest energy that is looked at, so no onset is given. A clear window, in which it stays under 1 just above the plasmon, is looked for only where the plasmon lies under 5 eV.", "Between 0.5 and 5 eV, a small sphere of it in water absorbs with its most prominent peak at 1.53 eV, where its cross-section for each volume is 3.9 μm² per μm³ and ε is 17 + 18i. By 5 eV that cross-section has risen further, to 45. The sphere's plasmon needs ε₁ near −3.5 and a small ε₂."]}, "run_times": {"this_property": ["r²SCAN single point with independent-particle optics (4 atoms, 16×16×16 k-mesh, 56 bands, k·p interpolation between the k-points, spin-polarised): 85 s on 4 vCPUs (AMD EPYC)."]}}